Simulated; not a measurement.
{"formula": "HgTe", "space_group": "F-43m", "property": "a first look at the mean thermal expansion and, from orthorhombic up, each axis's", "method": {"name": "quasi-harmonic phonons in a learned potential, starting from the crystal as relaxed in r²SCAN+rVV10", "program": "the learned potential PET-OMat", "settings": {"potential": "PET-OMat"}, "run_in": "PET-OMat", "by_quantity": ["bulk modulus: PET-OMat, Reuss's bound at 300 K, on a structure that the potential relaxed and DFT didn't", "Grüneisen parameter, linear thermal expansion: PET-OMat, quasi-harmonic to first order, on a structure that the potential relaxed and DFT didn't, at 300 K", "heat capacity: PET-OMat, quasi-harmonic to first order, at constant pressure, on a structure that the potential relaxed and DFT didn't, at 300 K", "mean linear thermal expansion: PET-OMat, quasi-harmonic to first order, on a structure that the potential relaxed and DFT didn't"], "in_general": "The potential, not DFT, relaxes the crystal, whose phonons are calculated with it pulled and pushed. Grüneisen's relation gives the expansion, at the volume of 0 K. A potential's phonons can change erratically with strain. Which axis expands most is often wrong. The potential gives the forces and stresses. Our own scripts relax the crystal and take its compliance and force constants by finite differences, phonopy interpolates those, and the scripts sum over the modes.", "caveats": ["This first-order formula was chosen here over the full quasi-harmonic one because it matched measured expansions better, and this crystal may have been among those compared."]}, "notes": ["Thermal expansion, quasi-harmonic to first order, in the learned potential PET-OMat, which learned PBE. The potential itself relaxed the crystal, to 37.05 Å³ per atom, and every value here is for that structure, which DFT didn't relax. The phonons are on a dense mesh, with the crystal pulled and pushed a little. It leaves out electrons, spins, defects, melting and other changes of phase, and any anharmonicity beyond the modes' shift with strain."], "structure": {"cell": {"a": 6.526}, "sites": [["Hg", "4a", 0, 0, 0], ["Te", "4c", 0.25, 0.25, 0.25]], "relaxed_in": "r²SCAN+rVV10", "starting_structure": "a measured one from the Crystallography Open Database"}, "values": {"mean_linear_thermal_expansion_at_300_K_by_a_learned_potential_in_10⁻⁶/K": 12.1, "mean_linear_thermal_expansion_from_300_to_1000_K_by_a_learned_potential_in_10⁻⁶/K": 12.3, "mean_Grüneisen_parameter_at_300_K_by_a_learned_potential": 1.03, "thermal_pressure_coefficient_at_300_K_by_a_learned_potential_in_MPa/K": 1.13, "Reuss_bulk_modulus_at_300_K_by_a_learned_potential_in_GPa": "30.5 (and 31.3 at 0 K without vibrations)", "heat_capacity_at_constant_pressure_at_300_K_by_a_learned_potential_in_J/(K·mol_of_atoms)": 24.9, "thermal_expansion_along_a_at_300_K_by_a_learned_potential_in_10⁻⁶/K": 12.1, "thermal_expansion_along_b_at_300_K_by_a_learned_potential_in_10⁻⁶/K": 12.1, "thermal_expansion_along_c_at_300_K_by_a_learned_potential_in_10⁻⁶/K": 12.1}, "notes_on_the_results": {"notes": ["At 300 K the mean linear coefficient is 12.1 × 10⁻⁶/K. The mean coefficient is 9.7 at 100 K, 11.7 at 200 K, 12.2 at 400 K, 12.3 at 500 K, 12.3 at 700 K, 12.4 at 1000 K and 12.4 at 1300 K, and averages 12.3 from 300 to 1000 K. The modes and the stiffness are kept as at 0 K, so a real crystal's coefficient usually rises further when hot.", "At 300 K the coefficient is the mean Grüneisen parameter, 1.03, times the heat capacity, 1.10 J/(K cm³), over three times the bulk modulus, 31.1 GPa by Reuss's bound, all at the volume that zero-point motion gives at 0 K. The first two multiply to the thermal pressure coefficient, by which the pressure rises at fixed volume: 1.13 MPa/K.", "The lowest third of the modes, at 27 cm⁻¹ on average and with 77% of their kinetic energy on Hg, have a Grüneisen parameter of −0.72, and add −2.9 × 10⁻⁶/K to the mean coefficient. For the middle third (88 cm⁻¹, 55% on Hg) those are 1.77 and 7.0, and for the highest (118 cm⁻¹, 82% on Te) 2.06 and 8.0.", "Zero-point motion changes the static crystal's volume by +0.34%, and warming to 300 K by a further +0.81%. That takes the bulk modulus from the static crystal's 31.3 GPa to 30.5. The heat capacity at 300 K is 24.6 J/(K·mol of atoms) at constant volume, and 24.9 at constant pressure."]}, "run_times": {"this_calculation": ["The learned potential PET-OMat, relaxation (2 atoms): 7 s on 4 vCPUs (AMD EPYC).", "The learned potential PET-OMat, relaxation, and quasi-harmonic phonons in supercells (2-atom unit cell): 29 s on 4 vCPUs (AMD EPYC).", "Together these used 2.4 vCPU-minutes."]}}